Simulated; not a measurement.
{"formula": "Ta6Cr5Mn", "space_group": "Immm", "property": "magnetic moments under pressure", "method": {"name": "r²SCAN, from cells of slightly less and more volume with the shape and atoms relaxed, at 0 K", "program": "dft", "known_error": "In our tests of r²SCAN on three strongly magnetic metals, the net moment's fall with pressure was within 12% of the measured one in two of them, but three times too small in YFe₂, and in 29 crystals whose d ln m/d ln V was 1 or more, another meta-GGA found no magnetic order in half, and typically differed by a factor of two in the rest."}, "notes": ["The values leave out spin–orbit coupling.", "The remaining notes are on the crystal's structure and ground state.", "r²SCAN puts the magnetic metals Cr, Fe and Co too low in energy beside many of their compounds, so one that has been made can seem unstable, most of all where that element is among its competing phases.", "r²SCAN can give a metal moments that are too large, or that the real one lacks, and can choose the wrong order."], "values": {"log_moment_slope_with_log_volume": 3.4, "hydrostatic_bulk_modulus_GPa": 211}, "structure": {"cell": {"a": 4.37, "b": 6.176, "c": 13.101}, "sites": [["Ta", "4g", 0, 0.2524, 0], ["Ta", "8l", 0, 0.2489, 0.3342], ["Cr", "2b", 0, 0.5, 0.5], ["Cr", "4i", 0, 0, 0.1659], ["Cr", "4j", 0.5, 0, 0.3323], ["Mn", "2c", 0.5, 0.5, 0]], "relaxed_in": "r²SCAN", "starting_structure": "a calculated one from the Alexandria database"}, "ground_state": {"method": "r²SCAN", "program": "dft", "energy_above_hull_meV_per_atom": 74, "magnetic_order": "ferromagnetic"}, "notes_on_the_results": {"notes": ["With 2% less and more volume (steps of 0.02 in ln V), and the shape and atoms relaxed, in the same magnetic order, the pressure changes by +4.40 and −4.05 GPa, which is a bulk modulus of 211 GPa. Each 1% of volume changes a by 0.33%, b by 0.33% and c by 0.34%.", "The integral of the spin density's size, which is 0.67 μB per atom, changes by −6.67% when squeezed and by +6.94% when stretched, so d ln m/d ln V is 3.40. The net moment changes by −0.135 and +0.124 μB per formula unit."]}, "run_times": {"this_property": ["r²SCAN relaxation in a fixed cell, 8 runs (12 atoms, 480 k-points, spin-polarised): from 35 s (2 steps) to 93 s (4 steps) on 16 vCPUs (Intel Xeon), summing to 8.1 min."]}}